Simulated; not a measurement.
{"formula": "TmMoO4", "space_group": "C2/c", "property": "band gap", "method": {"name": "HSE06, without phonons or spin–orbit coupling", "program": "our DFT code", "known_error": "In our one test on a magnet of a 4d or 5d metal HSE06's gap was about 2 eV wider than the measured one, and in 44 magnetic insulators of 3d metals it missed by 0.7 eV on average."}, "notes": ["Whether the gap is direct is judged in the zone of the magnetic cell, which is twice as large as the crystal's primitive cell and folds its bands.", "Real 4f levels can lie within the gap, and absorb light below it.", "An atomic sphere holds only a third to three quarters of a 4d or 5d ion's spin.", "The remaining notes are on the crystal's structure and ground state.", "Tm is calculated as trivalent, with its 4f electrons held in the core, so their moment and levels are left out. Its PAW file is pslibrary's, regenerated with an added f projector that was set by agreement with VASP.", "Tm's empty 4f level may really lie below the conduction band, and narrow the gap.", "The gap in r²SCAN+U may be too narrow, but a U on Mo or W can also open a gap in a crystal that is really a metal.", "r²SCAN+U can choose the wrong magnetic order, or give one to a crystal that really has none.", "A U can give moments to a compound with one d electron that really has none, as it does the metal SrVO₃, and VO₂, whose ions really pair."], "caution": "Some of these results are doubtful; see the notes after them.", "structure": {"cell": {"a": 6.888, "b": 10.837, "c": 5.03, "beta": 131.35}, "sites": [["Tm", "4e", 0, 0.1314, 0.25], ["Mo", "4e", 0, 0.6018, 0.25], ["O", "8f", 0.1503, 0.2921, 0.6424], ["O", "8f", 0.2458, 0.4666, 0.2121]], "relaxed_in": "r²SCAN+U (U = 2.7 eV on Mo)", "starting_structure": "a calculated one from the Alexandria database"}, "values": {"band_gap_eV": 1.49, "gap_type": "indirect", "least_direct_gap_eV": 1.57, "sizes_of_the_largest_moments_within_atomic_spheres_μB": {"Mo": 0.48}}, "ground_state": {"method": "r²SCAN+U", "program": "our DFT code", "energy_above_hull_meV_per_atom": 0, "band_gap_eV": 1.18, "magnetic_order_without_4f_moments": "antiferromagnetic"}, "notes_on_the_results": {"notes": ["HSE06 can hold up moments and open a false gap in a compound of a 4d or 5d metal that is really a metal, as many ruthenates and molybdates are.", "The remaining notes are on the crystal's structure and ground state.", "A U works against bonds between atoms of Mo or W, and favours moments in their place. In this crystal, atoms of Mo or W have moments, and their polyhedra share edges or faces. Not all such neighbours really bond. But if these do, their moments, their couplings and the gap may be false, and a form with shorter bonds may be more stable. An oxide may also seem much more stable than it is: of 36 with such moments, the U lowered the energy above the hull in 28, and by over 100 meV per atom in 11."]}, "run_times": {"this_property": ["Our DFT code, HSE06 single point with band energies, 2 runs (24 atoms, 30 k-points, bands at 6 k-points, spin-polarised): 12 min each on 16 vCPUs (Intel Xeon).", "Our DFT code, PBEsol+U single point, 2 runs (24 atoms, 12 k-points, spin-polarised): 24 s each on 4 vCPUs (Intel Xeon).", "Our DFT code, PBEsol+U search for the lowest filling of the orbitals (24 atoms, 12 k-points, spin-polarised, light settings): 1.7 min on 4 vCPUs (Intel Xeon).", "Together these used 6.3 vCPU-hours."]}}